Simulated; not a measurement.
{"formula": "Y2In2Al", "space_group": "C2/m", "property": "orbital make-up of the electronic states", "method": {"name": "r²SCAN, with Löwdin's projections of the states", "program": "our DFT code", "known_error": "In our tests on 61 crystals, our DFT code and VASP agreed within 0.05 eV on a centre and 1 point on a share nine times in ten, but another choice of orbitals often changes a share by 10 to 60% of itself, and typically moves a centre by 0.1 eV, or by 0.3 for an early metal's d and 0.7 for a metal's p."}, "notes": ["Our DFT code projects the states on free atoms' orbitals, made orthogonal by Löwdin's method, and our own script averages over energy, so counts and shares are approximate.", "A shell's centre is the mean energy of the middle 80% of its filled states, over all its element's atoms, and its marks are the means around their 10% and 90% points. Its count includes its share of the bonds, so a formally empty shell has one too.", "Energies are from the Fermi level, and states are counted down to −17 eV. A shell may have gaps between its marks, so its centre is a mean and needn't be a level. Weight in a distant band can pull a mark far out, and the centre too.", "Densities of states are of both spins, and are converged to about 5%, except beside narrow peaks and in dips. Those at the Fermi level are averaged over about 0.1 eV, so beside a steep edge they take in its tail.", "The rest of the states lies in shells that aren't named, such as most elements' outer s, or in no orbital, as between the atoms. Most metals' empty p shells aren't projected on, so their neighbours' counts and shares take in part of that weight.", "The d shell of Y is wide enough to take in part of the neighbours' states, so its weight in the filled states and at the Fermi level can be too high.", "These states are calculated without spin–orbit coupling, which would split In 5p."], "structure": {"cell": {"a": 11.248, "b": 4.577, "c": 10.908, "beta": 116.14}, "sites": [["Y", "4i", -0.0013, 0, 0.175], ["Y", "4i", 0.1807, 0, 0.603], ["In", "4i", 0.352, 0, 0.9405], ["In", "4i", 0.4646, 0, 0.6129], ["Al", "4i", 0.2858, 0, 0.175]], "relaxed_in": "r²SCAN", "starting_structure": "a calculated one from the Alexandria database"}, "values": {"filled_shells": {"Y 4d": {"electrons_per_atom": 2.0, "centre_eV": -1.64, "lower_mark_eV": -5.5, "upper_mark_eV": -0.2}, "In 5s": {"electrons_per_atom": 1.1, "centre_eV": -5.95, "lower_mark_eV": -8.1, "upper_mark_eV": -2.5}, "In 5p": {"electrons_per_atom": 2.3, "centre_eV": -2.38, "lower_mark_eV": -6.0, "upper_mark_eV": -0.6}, "Al 3p": {"electrons_per_atom": 2.2, "centre_eV": -2.86, "lower_mark_eV": -6.8, "upper_mark_eV": -0.8}}, "states_at_the_fermi_level_per_eV_per_atom": 0.62, "mean_states_per_eV_per_atom_in_ranges_from_the_fermi_level": {"−1.5 to 0 eV": 0.64, "−0.3 to 0 eV": 0.74, "0 to 0.3 eV": 0.54, "0 to 1.5 eV": 0.48}, "shares_at_the_fermi_level_percent": {"Y 4d": 67, "In 5p": 19, "Al 3p": 7, "In 5s": 2, "the rest": 5}, "states_at_the_fermi_level_per_eV_per_atom_of_its_element": {"Y 4d": 1.04, "In 5s": 0.026, "In 5p": 0.3, "Al 3p": 0.23}}, "ground_state": {"method": "r²SCAN", "program": "our DFT code", "energy_above_hull_meV_per_atom": 42, "magnetic_order": "none"}, "notes_on_the_results": {"notes": ["Within 1.5 eV of the Fermi level the density of states, per eV and atom and averaged over about 0.1 eV, is highest (0.78) at −1.20 eV. It stays above half of that from −2.38 to +0.72 eV, which reaches beyond those 1.5 eV. Within 1.5 eV of the Fermi level it is lowest (0.34) at +1.40 eV."]}, "run_times": {"this_property": ["Our DFT code, r²SCAN single point with density of states (10 atoms, 9×9×9 k-mesh, 16×16×16 k-mesh for the density of states): 1.7 min on 16 vCPUs (AMD EPYC)."]}}